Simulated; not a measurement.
{"formula": "CuNiSbS4", "space_group": "Imma", "property": "refractive index and optical absorption", "method": {"name": "r²SCAN by independent particles, moved to HSE06's gap, without excitons, local fields, phonons or spin–orbit coupling", "program": "dft", "known_error": "Our tests don't cover a spectrum that fails its checks."}, "notes": ["HSE06 can open a false gap in a magnetic chalcogenide, pnictide or intermetallic compound of V, Cr, Fe, Co or Ni that is really a metal, or make a real gap far too wide: in one of our tests three times the measured one.", "The remaining notes are on the crystal's structure and ground state.", "r²SCAN can choose the wrong magnetic order, or give one to a crystal that really has none."], "caution": "Some of these results are doubtful; see the notes after them.", "values": {"refractive_index_at_589_nm": null, "onset_of_direct_absorption_at_1_per_μm_eV": null}, "structure": {"cell": {"a": 7.115, "b": 7.276, "c": 10.009}, "sites": [["Cu", "4e", 0, 0.25, 0.6464], ["Ni", "4c", 0.25, 0.25, 0.25], ["Sb", "4a", 0, 0, 0], ["S", "8h", 0, 0.0248, 0.2478], ["S", "8i", 0.2456, 0.25, 0.4927]], "relaxed_in": "r²SCAN", "starting_structure": "a calculated one from the Alexandria database"}, "ground_state": {"method": "r²SCAN", "program": "dft", "energy_above_hull_meV_per_atom": 25, "magnetic_order": "antiferromagnetic"}, "notes_on_the_results": {"notes": ["The unshifted direct gap is under 0.15 eV. The dipoles grow as one over that gap, and a shift doesn't shrink them, so the absorption near the edge can be far too high. So none of the figures in these notes is given as a value.", "Optical spectrum by independent particles, in the DFT code with r²SCAN, without excitons, local fields, phonons or spin–orbit coupling. Every transition is moved up by 0.56 eV, which makes the least direct gap 0.68 eV, as in HSE06. That is also its band gap, to within 0.02 eV.", "The transition across r²SCAN's least direct gap is forbidden or nearly so: its Kane energy 2|p|²/m is under 0.01 eV. The first one at that point whose mean Kane energy is 1 eV or more lies 0.48 eV higher.", "Averaged over polarisations, absorption reaches 1 per μm (10⁴ cm⁻¹) at 0.93 eV, which is 0.26 eV above the band gap of 0.67 eV, and 10 per μm at 1.02 eV. At 589 nm (2.10 eV) it is 14 per μm.", "The polarisations' onsets lie close together: their spread, from where one reaches 1 per μm to where all do, is 0.08 eV.", "Up to 8 eV, the mean ε₂, smoothed by 0.1 eV, has peaks of 15 at 1.1 eV, 9.6 at 2.8 eV and 9.3 at 5.6 eV.", "With the ions held, the mean permittivity is 14.10 in the static limit, for a long-wave index of 3.75 and a birefringence of 0.144. At 589 nm the mean refractive index is 3.46 (3.28 along a, 3.39 along b and 3.70 along c), with a birefringence of 0.418. That photon's energy lies above the direct gap, so the index there is the real part of a complex one, and can change fast with the wavelength. The mean index doesn't rise from 656 nm to 486, where it is 3.24 and 3.23, so it has no Abbe number.", "Sunlight (AM1.5G) offers 61.1 mA/cm² above the band gap of 0.67 eV, of which a film 500 nm thick on a mirror, with no reflection at its front, absorbs 52.8. With only the radiative loss of a perfect absorber with that gap, the film's efficiency would be 19.0%.", "The shift exceeds the gap that it corrects, so the strength of the absorption near the edge is uncertain. In a magnet one shift for all transitions is crude, and those within an ion's own shell, which colour many such crystals, are missing. If p, d or f levels of Sb form a band edge, spin–orbit coupling mixes them, which can brighten a weak or forbidden transition, though not one that parity forbids.", "The remaining notes are on the crystal's structure and ground state.", "The ground state's band edges weren't searched for again with spin–orbit coupling, so its gap with that may be too wide.", "Calculated moments can open a gap as narrow as this crystal's in one that is really a metal, as r²SCAN's do in TaSe₂, though a real gap may also be wider."]}, "run_times": {"this_property": ["HSE06 single point with band energies, 3 runs (28 atoms, 18 k-points, bands at 7 k-points, spin-polarised): 1.8 to 4.0 min each on 32 vCPUs (Intel Xeon), summing to 8.2 min.", "PBEsol+U single point, 6 runs (28 atoms, 4 k-points, spin-polarised): 17 to 25 s each on 4 vCPUs (Intel Xeon), summing to 2.2 min.", "PBEsol+U search for the lowest filling of the orbitals (28 atoms, 4 k-points, spin-polarised, light settings): 28 s on 4 vCPUs (Intel Xeon).", "r²SCAN single point with independent-particle optics (28 atoms, 72 k-points, 36-point k-mesh for the optics, 274 bands, k·p interpolation between the k-points, spin-polarised): 74 s on 16 vCPUs (AMD EPYC).", "r²SCAN single point with independent-particle optics (28 atoms, 72 k-points, 1 k-point for the optics, 54 empty bands, spin-polarised): 64 s on 16 vCPUs (AMD EPYC).", "Together these used 5.2 vCPU-hours."]}}